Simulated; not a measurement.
{"formula": "P2O3F4", "space_group": "Pcca", "property": "Bader charges", "method": {"name": "r²SCAN+rVV10, with Bader's analysis of the density", "program": "our DFT code", "known_error": "In our tests on over 100 crystals, our DFT code's and VASP's mean charges of an element differed by 0.01 e in the median, and by about 0.3 e at most, in perchlorates, where our DFT code's match a calculation with all the electrons."}, "notes": ["Sites are numbered by element in the order of the structure's list, and are given only where an element's atoms differ by 0.05 e or more.", "A Bader charge is not an oxidation state: in a salt it's usually smaller, and in an alloy it also counts how the atoms share the space.", "Our own script averages the atoms' charges, and gives any maximum of the density on a bond between two like atoms of a non-metal or metalloid to those atoms.", "The remaining notes are on the crystal's structure and ground state.", "In a crystal of molecules, the gap in r²SCAN+rVV10 was typically 35 to 45% narrower than by G₀W₀ in our tests."], "structure": {"cell": {"a": 12.048, "b": 6.379, "c": 6.247}, "sites": [["P", "8f", 0.1017, 0.1911, 0.1163], ["O", "4c", 0, 0.2742, 0.25], ["O", "8f", 0.1135, 0.0311, 0.5767], ["F", "8f", 0.0917, 0.3323, 0.9196], ["F", "8f", 0.1983, 0.2969, 0.2318]], "relaxed_in": "r²SCAN+rVV10", "starting_structure": "a measured one from the Crystallography Open Database"}, "values": {"mean_charges_e": {"P": 3.91, "O": -1.52, "F": -0.81}, "charges_of_unlike_sites_e": {"O1": -1.59, "O2": -1.49}, "mean_basin_volumes_Å3": {"P": 2.8, "O": 16.5, "F": 15.4}}, "ground_state": {"method": "r²SCAN+rVV10", "program": "our DFT code", "energy_above_hull_meV_per_atom": 2, "magnetic_order": "none"}, "notes_on_the_results": {"notes": ["The basins leave out 3% of the cell, where the density is under 0.001 electrons per bohr³.", "The remaining notes are on the crystal's structure and ground state.", "Its volume ends 7% smaller than in the measured structure from which it began. The calculation leaves out thermal and zero-point expansion."]}, "run_times": {"this_property": ["Our DFT code, r²SCAN+rVV10 single point with Bader charges (36 atoms, 72 k-points): 26 s on 16 vCPUs (AMD EPYC)."]}}